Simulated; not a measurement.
{"formula": "Sr2NbVO6", "space_group": "I4/m", "property": "effective masses", "method": {"name": "r²SCAN+U without spin–orbit coupling or phonons, as the bare bands' conductivity masses, averaged over each edge's carriers at 300 K", "program": "The DFT code and BoltzTraP2 26.3.1"}, "notes": ["A carrier's mass is the harmonic mean over directions.", "The distance to the next band is the least at one k-point, among the states within 0.1 eV of the edge.", "The moments are held in their order, which a real crystal may have lost at 300 K. Another order, even of nearly the same energy, can halve or double a heavy mass.", "Values are capped at 50 mₑ. A heavier mass is only rough, and the interpolation's noise can make it far too light.", "These masses can depend strongly on the U, and with the same U two codes differed by a quarter in one of our tests. Real carriers in such a crystal may hop as small polarons, which are left out.", "The remaining notes are on the crystal's structure and ground state.", "In our tests on oxides, the gap in r²SCAN with a U missed measured ones by 0.5 eV on average, and was about as often too wide as too narrow.", "r²SCAN+U can choose the wrong magnetic order, or give one to a crystal that really has none.", "With a U, an order of the d orbitals can distort a crystal far more than it really does."], "caution": "Some of these results are doubtful; see the notes after them.", "values": {"electron_mass_mₑ": 0.66, "electron_masses_by_direction_mₑ": {"in the ab plane": 0.44, "along c": "over 50"}, "electron_density_of_states_mass_mₑ": 1.6, "effective_density_of_conduction_states_at_300_K_per_cm3": 5.3e+19, "distance_to_the_next_conduction_band_of_its_spin_eV": 0.64, "hole_mass_mₑ": 6.0, "hole_masses_by_direction_mₑ": {"in the ab plane": 5.7, "along c": 6.8}, "hole_density_of_states_mass_mₑ": 11, "effective_density_of_valence_states_at_300_K_per_cm3": 8.9e+20, "distance_to_the_next_valence_band_of_its_spin_eV": 0.0}, "structure": {"cell": {"a": 5.546, "c": 8.082}, "sites": [["Sr", "4d", 0, 0.5, 0.25], ["Nb", "2a", 0, 0, 0], ["V", "2b", 0, 0, 0.5], ["O", "4e", 0, 0, 0.2454], ["O", "8h", 0.2149, 0.2863, 0]], "relaxed_in": "r²SCAN+U (U = 1 eV on V)", "starting_structure": "a calculated one from the Open Quantum Materials Database"}, "ground_state": {"method": "r²SCAN+U", "program": "dft", "energy_above_hull_meV_per_atom": 0, "magnetic_order": "antiferromagnetic"}, "notes_on_the_results": {"notes": ["Electrons: 0.44 mₑ in the ab plane and 1300 along c, with a harmonic mean of 0.66. Their density-of-states mass, with all bands and valleys, is 1.65 mₑ. At the edge's own wavevector, the next band of its spin lies 0.66 eV higher. Among the states within 0.1 eV of the edge, that vertical distance falls to about 0.64 eV.", "The gap of these bands, 0.53 eV, is well under HSE06's, 1.72, but HSE06 can overstate the gaps of such compounds, so either may be the nearer.", "The real crystal may be a metal, without these band edges.", "The magnetic cell is twice as large as the crystal's primitive cell. That folds the bands, so the next band can be the same one, brought from another wavevector.", "The remaining notes are on the crystal's structure and ground state.", "The crystal's relaxation began in space group Fm-3m with 10 atoms in the primitive cell, and didn't keep that symmetry."], "on_the_method": {"known_error": "We have no test on magnets or on bands as narrow as its holes', whose masses depend strongly on the functional and the U, and whose real carriers often hop as small polarons."}}, "run_times": {"this_property": ["r²SCAN+U single point with band energies, 5 runs (20 atoms, 150 k-points, spin-polarised): from 32 s (bands at 110 k-points) to 84 s (bands at 320 k-points) on 16 vCPUs (AMD EPYC), summing to 4.1 min.", "BoltzTraP2, band interpolation and Boltzmann transport (20 atoms, 6 bands, 638 irreducible k-points): 8 s on 4 vCPUs (AMD EPYC).", "Together these used 66 vCPU-minutes."]}}